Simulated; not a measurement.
{"title": "HF replacing OH on (*O)₃Si(OH), with a second HF as the proton's relay, on amorphous SiO₂ with 1.4 free OH per nm², at site 2", "sort": "exchange of an end group", "process": "chemical etching, by neutral molecules or atoms in a vacuum, with no ions, light or solvent", "equation": "(*O)₃Si(OH) + HF(g) + HF(g) → (*O)₃SiF + HF(g) + H₂O(g)", "notation": "A star marks an atom that is bound to the rest of the solid, a dot a dangling bond, and (g) one molecule or atom in the gas.", "surface": "amorphous SiO₂ with 1.4 free OH per nm². The values are those of this slab's site 2 alone, and a glass's other sites can differ widely, even with the same formula.", "molecules": ["HF, hydrogen fluoride"], "series": [{"series": "A molecule breaks one of a surface atom's bonds (the etchant: HF; the surface: amorphous SiO₂ with 1.4 free OH per nm²; the site: 2; the bond: to OH; the atom's end groups: (OH); the atom's bonds to the solid: 3)", "what_changes": "the proton's relay", "here": "HF"}, {"series": "A molecule breaks one of a surface atom's bonds (the etchant: HF; the proton's relay: HF; the atom's end groups: (OH); the atom's bonds to the solid: 3; the kind of bond: an end group's)", "what_changes": "the surface and its site", "here": "amorphous SiO₂ with 1.4 free OH per nm²; site 2; (*O)₃Si(OH); bond to OH"}], "method": {"slab": "The slab was cut from a glass that the learned potential PET-MAD-S 1.6 quenched from the melt, and that r²SCAN+rVV10 relaxed to zero stress. Its lower part is held, and the cut bonds there are capped with H or OH. That potential chose which silanols to condense, and annealed the top, and r²SCAN+rVV10 then chose among several forms. For this record DFT relaxed all but the 34 held atoms of the slab's 95 (Si₂₉H₈O₅₈), in a periodic cell of 12.05 by 12.04 Å at 91° (1.45 nm²) that is 27.5 Å high. The cell's sides and the held atoms' places were set beforehand, with our DFT code, another plane-wave PAW code.", "dft": "Plane-wave PAW DFT in VASP 6.6.1, with a cutoff of 500 eV, the Γ point alone, Gaussian smearing of 0.01 eV and a dipole correction. Each gas is one molecule in a box, at the same cutoff. The PAW datasets are VASP's F_GW_new, H_GW, O_GW_new and Si, whose projectors are applied in real space on slabs. Structures were converged on r²SCAN+rVV10's own forces, to 0.03 eV/Å unless a doubt says otherwise, by our optimiser, in which a learned potential only chooses the next point. Each energy is then a single point from a fresh start, with its total moment held at a whole number. Where a closed shell on a slab had orbitals that polarise easily, or a narrow gap, a start with opposed moments was tried too, and a triplet if that won, if the gap was narrow or, in r²SCAN+rVV10, if one atom had filled and empty levels close together. A molecule with a small gap was tried at other total moments. Other methods began from r²SCAN+rVV10's moments, and on a slab kept an open shell's total. The lowest state is given, and that search can miss a lower one. The values in HSE06-D3(BJ), rev-vdW-DF2 and RPBE are such single points on r²SCAN+rVV10's structures, and not those methods' own minima or saddles. RPBE has no dispersion term, so can put a state that dispersion binds, as it does a large adsorbed molecule, far too high. Short launches in RPBE start each run, seed its spins, and print the charges of r²SCAN+rVV10's orbitals, which they then hold still. Their energies and forces, of which VASP can warn, aren't used. HSE06's exact exchange is on VASP's coarser grid (PRECFOCK = Fast), which by an estimate puts about 1% of such cases off by 0.02 to 0.05 eV, or over 10% of a small value.", "search": "Paths were searched with the potential PET-MAD (PET-MAD-S 1.6, learned from r²SCAN without spin), with D3(BJ) added. From 1 choice of reacting atoms it relaxed 179 poses with the bonds half made, tried to climb from 26 of them to saddles, and drove the bonds from 16 other starts, and found 42 paths, repeats included. 5 of the lowest paths were then tried in DFT. The record gives one that runs downhill from the gas if there is one, and otherwise the lowest, preferring those without side reactions. Each saddle has a negative curvature in DFT, and was followed down on both sides. A lower path, or another reaction altogether, may exist. Any barrier between the gas and the path's start wasn't searched for in DFT. Beside those counts, a second search from 40 new starts, with another learned potential, offered DFT one further path. The lowest product was also sought by a second search, from new starts. Adsorbed forms were then sought again, by 236 relaxations on PET-MAD, this time also keeping those in which a proton passes to a base. DFT relaxed none of the new forms. DFT also relaxed an adsorbed form that an earlier search had met on this surface, for this step or another. That gave the adsorbed complex.", "clusters": "A value “on a cluster” is the slab's in HSE06-D3(BJ), plus the named method's less HSE06-D3(BJ)'s on H14F2O10Si5, which is cut from each structure around the reacting atoms, with H on its 11 cut bonds. A gas is its own cluster. Those runs are PySCF's, all-electron and scalar-relativistic (X2C), with density fitting and no counterpoise correction. The functionals are in x2c-TZVPPall with added diffuse functions, and the VV10 and rVV10 terms are evaluated on densities that were converged without them. Whatever the cluster leaves out, such as most of a molecule's binding by dispersion, stays the hybrid's. As a test of the cut, the change from r²SCAN+rVV10 to HSE06-D3(BJ) in the barrier differs by 0.09 eV between cluster and slab, or 9% of that value. In six steps of deposition, ωB97M-V's values on a cluster lay a mean 0.07 eV (6%) from its values on the whole slab in our DFT code, mostly binding more, and 0.19 eV (25%) for one adsorption.", "zero_point_terms": "They are harmonic, from the vibrations of 10 atoms at and around the reacting bonds, with all the others held. DFT's are from central differences of 0.03 Å, which soften the turning of an X–H, so that a free H₂'s or HF's reads up to about 200i cm⁻¹. "}, "known_errors": ["Where 17 saddles from the same search were set against experiments, mostly for small molecules on silicon and metals, r²SCAN+rVV10's energy from the gas was off by 0.38 eV on average (70% of their mean size), and too low in 16. Against seven measured activation energies of eliminations from silanes, halodisilanes and germanes in the gas, r²SCAN+rVV10 with zero-point terms was off by 0.18 eV on average (8%), and missed our mark on the changes between like reactions (0.28 eV off, or about 100% of their mean size). On those molecules ωB97M-V (7%) and CCSD(T) (5%) met our marks. The highest step of one atom's removal didn't predict the measured activation energies of eight whole etches of Si and SiO₂, and missed our mark. Three of those, all by halogens or their atoms, had a stage for which no path to a stable product was found, and the other five were off by 0.8 eV on average (about 80%). These checks, and any counts of repeated searches, are from calculations in our DFT code, another code. The quickest 26 of 28 steps that were searched afresh in both codes had the same sort of outcome, though in one a search found only a part of the path. Their r²SCAN+rVV10 barriers and other energies differed by a mean 0.018 eV (under 2%), and by at most 0.05 eV but for two reaction energies (0.13 and 0.28 eV), whose searches probably found different products. The other 2 weren't compared.", "In a random 44 steps with a whole barrier, a harder search from another seed moved that by a mean 0.04 eV (3%), and lowered no highest saddle by over 0.05 eV, but in two it found only a barrier 0.3 or 0.5 eV (5 or 48%) higher. Of eight with a partial or stray path, it lowered one by 1.05 eV (75% of those barriers' mean). Of 11 with no barrier, it gave a saddle in one. ", "Energies are electronic ones, extrapolated to no smearing, with no zero-point, thermal or entropy terms and no spin–orbit coupling. They hold for this slab and coverage, and the slab's size wasn't varied for this case.", "A lower adsorbed form may still lie nearby. "], "doubts": ["This is one patch of 1.5 nm² of one glass, whose sites differ from each other and from other patches'. It has strained small rings, and hollows about 5 Å deep. Its two silanols are a vicinal pair, with no hydrogen bond. One top Si is strongly flattened, and may be unusually reactive.", "Some of these results are doubtful; see the notes after them."], "reacting_bonds": {"mechanism_searched": "The reacting Si atom gains F, and the O atom from which it parts gains H. The proton goes by way of a second HF, which takes it and gives up one of its own.", "site_and_mechanism": "by a relay", "bonds_to_form": ["Si72–F96", "F98–H97", "O91–H99"], "bonds_to_break": ["F96–H97", "F98–H99", "Si72–O91"]}, "outcome": "Two saddles were found on the path.", "values": [{"quantity": "barrier", "definition": "The energy of saddle 1 less that of the adsorbed complex. It's the path's largest rise from a minimum to a later saddle. The path itself starts 0.39 eV above the latter, and no barrier between those two was calculated.", "eV": {"r²SCAN+rVV10": 0.96, "HSE06-D3(BJ)": 1.03, "rev-vdW-DF2": 0.92, "RPBE": 0.94, "ωB97M-V on a cluster": 1.04}, "agreement": "The slab's 3 methods with dispersion span 0.11 eV, or 11% of r²SCAN+rVV10's value.", "zero_point_term_to_add_eV": {"r²SCAN+rVV10": -0.06}}, {"quantity": "saddle's energy from the gas", "definition": "The energy of saddle 1 less that of the reactants apart. It's negative where the saddle lies below the gas's level.", "eV": {"r²SCAN+rVV10": -0.41, "HSE06-D3(BJ)": -0.19, "rev-vdW-DF2": -0.33, "RPBE": 0.5, "ωB97M-V on a cluster": -0.15}, "agreement": "The slab's 3 methods with dispersion agree on the sign, and span 0.22 eV, or 54% of r²SCAN+rVV10's value. RPBE, without dispersion, has the opposite sign to r²SCAN+rVV10.", "zero_point_term_to_add_eV": {"r²SCAN+rVV10": 0.12}}, {"quantity": "reverse barrier", "definition": "The energy of saddle 1 less that of the path's end. It's the largest such rise on the way back from the path's end.", "eV": {"r²SCAN+rVV10": 0.87, "HSE06-D3(BJ)": 0.92, "rev-vdW-DF2": 0.78, "RPBE": 1.05, "ωB97M-V on a cluster": 0.99}, "agreement": "The slab's 3 methods with dispersion span 0.14 eV, or 16% of r²SCAN+rVV10's value.", "zero_point_term_to_add_eV": {"r²SCAN+rVV10": -0.04}}, {"quantity": "adsorption energy", "definition": "The energy of the adsorbed complex less that of the reactants apart. It's negative where the gas binds, before it reacts. Only places near the reacting sites were searched.", "eV": {"r²SCAN+rVV10": -1.38, "HSE06-D3(BJ)": -1.22, "rev-vdW-DF2": -1.25, "RPBE": -0.44, "ωB97M-V on a cluster": -1.19}, "agreement": "The slab's 3 methods with dispersion agree on the sign, and span 0.16 eV, or 12% of r²SCAN+rVV10's value. RPBE, without dispersion, has the same sign as r²SCAN+rVV10.", "zero_point_term_to_add_eV": {"r²SCAN+rVV10": 0.18}}, {"quantity": "reaction energy", "definition": "The energy of the products apart less that of the reactants apart. It's negative where the step releases energy. The surface after was relaxed from this path's end, and may not be in its lowest form.", "eV": {"r²SCAN+rVV10": -0.42, "HSE06-D3(BJ)": -0.38, "rev-vdW-DF2": -0.38, "RPBE": -0.45, "ωB97M-V on a cluster": -0.4}, "agreement": "The slab's 3 methods with dispersion agree on the sign, and span 0.04 eV, or 10% of r²SCAN+rVV10's value. RPBE, without dispersion, has the same sign as r²SCAN+rVV10.", "zero_point_term_to_add_eV": {"r²SCAN+rVV10": 0.03}}, {"quantity": "reaction energy before anything leaves", "definition": "The energy of the path's end less that of the reactants apart.", "eV": {"r²SCAN+rVV10": -1.29, "HSE06-D3(BJ)": -1.1, "rev-vdW-DF2": -1.11, "RPBE": -0.55, "ωB97M-V on a cluster": -1.14}, "agreement": "The slab's 3 methods with dispersion agree on the sign, and span 0.19 eV, or 15% of r²SCAN+rVV10's value. RPBE, without dispersion, has the same sign as r²SCAN+rVV10.", "zero_point_term_to_add_eV": {"r²SCAN+rVV10": 0.16}}, {"quantity": "desorption energy of what leaves", "definition": "The energy of the products apart less that of the path's end. It includes the surface's relaxation afterwards, and no barrier to it was searched for.", "eV": {"r²SCAN+rVV10": 0.87, "HSE06-D3(BJ)": 0.72, "rev-vdW-DF2": 0.73, "RPBE": 0.1, "ωB97M-V on a cluster": 0.74}, "agreement": "The slab's 3 methods with dispersion agree on the sign, and span 0.15 eV, or 17% of r²SCAN+rVV10's value. RPBE, without dispersion, has the same sign as r²SCAN+rVV10.", "zero_point_term_to_add_eV": {"r²SCAN+rVV10": -0.13}}], "rate_constants": {"about": "log₁₀ of rates in s⁻¹ over one saddle at one site, by harmonic transition-state theory. Each takes its method's energies, and r²SCAN+rVV10's quantum vibrations of the atoms that the zero-point terms cover, with those under 50 cm⁻¹ raised to that. The spread is that of the methods with dispersion. It isn't the whole error, since tunnelling, other paths, anharmonic motion and the other atoms' entropy are left out. None is given where a barrier is too low for the theory, or from a molecule that the method binds by under 3kT. They haven't been checked against measurements, and aren't rates of growth or etching.", "tables": [{"of": "From the adsorbed complex over saddle 1. The molecule can desorb instead, so this doesn't rank gases by how readily they react.", "rates": [{"celsius": 25, "log10_per_second": {"r²SCAN+rVV10": -3.2, "HSE06-D3(BJ)": -4.3, "rev-vdW-DF2": -2.5, "RPBE": -2.9, "ωB97M-V on a cluster": -4.5}, "spread_in_decades": 2.0}, {"celsius": 250, "log10_per_second": {"r²SCAN+rVV10": 3.1, "HSE06-D3(BJ)": 2.4, "rev-vdW-DF2": 3.5, "RPBE": 3.3, "ωB97M-V on a cluster": 2.4}, "spread_in_decades": 1.1}, {"celsius": 600, "log10_per_second": {"r²SCAN+rVV10": 6.4, "HSE06-D3(BJ)": 6.0, "rev-vdW-DF2": 6.6, "RPBE": 6.5, "ωB97M-V on a cluster": 5.9}, "spread_in_decades": 0.7}]}, {"of": "Backwards from the path's end over saddle 1. The molecule can desorb instead, so this doesn't rank gases by how readily they react. ", "rates": [{"celsius": 25, "log10_per_second": {"r²SCAN+rVV10": -3.1, "HSE06-D3(BJ)": -3.8, "rev-vdW-DF2": -1.5, "RPBE": null, "ωB97M-V on a cluster": -5.1}, "spread_in_decades": 3.6}, {"celsius": 250, "log10_per_second": {"r²SCAN+rVV10": 2.3, "HSE06-D3(BJ)": 1.9, "rev-vdW-DF2": 3.2, "RPBE": null, "ωB97M-V on a cluster": 1.2}, "spread_in_decades": 2.0}, {"celsius": 600, "log10_per_second": {"r²SCAN+rVV10": 5.1, "HSE06-D3(BJ)": 4.8, "rev-vdW-DF2": 5.6, "RPBE": null, "ωB97M-V on a cluster": 4.4}, "spread_in_decades": 1.2}]}]}, "notes": ["A separate search over sites and conformers found no product of this equation alone that lies more than 0.05 eV below this path's."], "states": {"about": "All of these are r²SCAN+rVV10's, unless a key names another method. An atom's number is its place in the cell, and a bonded neighbour is any atom within about 1.3 times the sum of the covalent radii, which at a saddle can be a mere contact. Energies count from the surface before the step, with any arriving gas far away. An imaginary wavenumber is from DFT's curvature along a direction that the optimiser's model gave, so its size is roughly a lower limit. Stiff vibrations are the harmonic ones above 1300 cm⁻¹, of the atoms around the reacting bonds alone. A slab's gap and edges are those of the whole thin slab at its k-points, surface states and underside included, so they aren't the material's own. Where a molecule has no bound empty level, its LUMO is a state of its box. The dipole is the whole cell's, and is positive where its positive end is on top. Bader's charges are from VASP's smooth valence density, in basins that critic2 found, and in tests lay up to 0.23 e from those of our DFT code (about 6% of Si's, and 10% of H's). ", "in_order": [{"state": "the surface before the step", "is": "a minimum", "lengths_Å": {"Si72–O91": 1.62}, "stiff_vibrations_per_cm": [3859], "bonded_neighbours_Å": {"Si72": "O91 1.62, O60 1.64, O70 1.64, O93 1.66", "O91": "H92 0.96, Si72 1.62"}, "bader_charges_e": {"Si72": 3.24, "O91": -1.46}, "gap_eV": {"r²SCAN+rVV10": 5.78, "HSE06-D3(BJ)": 6.89}, "band_edges_from_the_vacuum_eV": {"r²SCAN+rVV10": {"highest_filled": -8.0, "lowest_empty": -2.22}, "HSE06-D3(BJ)": {"highest_filled": -8.95, "lowest_empty": -2.05}}, "dipole_e_Å": -0.42}, {"state": "the first arriving gas", "is": "a molecule of HF", "lengths_Å": {"F96–H97": 0.92}, "stiff_vibrations_per_cm": [4055], "bonded_neighbours_Å": {"F96": "H97 0.92", "H97": "F96 0.92"}, "bader_charges_e": {"F96": -0.77, "H97": 0.77}, "homo_lumo_gap_eV": {"r²SCAN+rVV10": 9.72, "HSE06-D3(BJ)": 10.73}}, {"state": "the second arriving gas", "is": "a molecule of HF", "lengths_Å": {"F98–H99": 0.92}, "stiff_vibrations_per_cm": [4055], "bonded_neighbours_Å": {"F98": "H99 0.92", "H99": "F98 0.92"}, "bader_charges_e": {"F98": -0.77, "H99": 0.77}, "homo_lumo_gap_eV": {"r²SCAN+rVV10": 9.72, "HSE06-D3(BJ)": 10.73}}, {"state": "the adsorbed complex", "is": "a minimum off the path, the lowest that was found with the gas whole, which may lie at another site", "energy_eV": -1.38, "lengths_Å": {"F98–H97": 5.73, "F96–H97": 0.95, "F98–H99": 0.96, "H99–O90": 1.65, "H97–O78": 1.65}, "stiff_vibrations_per_cm": [3296, 3396, 3689], "bonded_neighbours_Å": {"O78": "Si74 1.64, Si71 1.70", "O90": "Si69 1.67, Si71 1.79", "F96": "H97 0.95", "H97": "F96 0.95", "F98": "H99 0.96", "H99": "F98 0.96"}, "bader_charges_e": {"O78": -1.6, "O90": -1.59, "F96": -0.83, "H97": 0.8, "F98": -0.84, "H99": 0.8, "sum over the atoms from the gas": -0.07}, "gap_eV": {"r²SCAN+rVV10": 5.72, "HSE06-D3(BJ)": 6.88}, "dipole_e_Å": -0.93, "other_bonds_since_the_reactants": "O50–Si71 formed"}, {"state": "the path's start", "is": "a minimum", "energy_eV": -0.99, "lengths_Å": {"Si72–F96": 3.74, "F98–H97": 1.6, "O91–H99": 1.58, "F96–H97": 0.95, "F98–H99": 0.97, "Si72–O91": 1.66}}, {"state": "saddle 1", "is": "a saddle", "energy_eV": -0.41, "lengths_Å": {"Si72–F96": 1.96, "F98–H97": 1.18, "O91–H99": 1.18, "F96–H97": 1.11, "F98–H99": 1.16, "Si72–O91": 1.71}, "angles_deg": {"H97–F96–Si72": 114, "O91–Si72–F96": 81, "F96–H97–F98": 160, "H99–F98–H97": 84, "F98–H99–O91": 159, "Si72–O91–H99": 121}, "imaginary_wavenumber_per_cm": 569, "stiff_vibrations_per_cm": [1446, 1815, 2019, 3479], "bonded_neighbours_Å": {"Si72": "O70 1.65, O93 1.66, O60 1.70, O91 1.71, F96 1.96", "O91": "H92 0.98, H99 1.18, Si72 1.71", "F96": "H97 1.11, Si72 1.96", "H97": "F96 1.11, F98 1.18", "F98": "H99 1.16, H97 1.18", "H99": "F98 1.16, O91 1.18"}, "bader_charges_e": {"Si72": 3.27, "O91": -1.44, "F96": -0.8, "H97": 0.74, "F98": -0.74, "H99": 0.72}, "gap_eV": {"r²SCAN+rVV10": 5.48, "HSE06-D3(BJ)": 6.61}, "dipole_e_Å": -0.72, "other_bonds_since_the_reactants": "O50–Si71 formed"}, {"state": "intermediate 1", "is": "a minimum", "energy_eV": -0.65, "lengths_Å": {"Si72–F96": 1.71, "F98–H97": 0.96, "O91–H99": 0.99, "F96–H97": 1.55, "F98–H99": 1.6, "Si72–O91": 1.8}, "other_bonds_since_the_reactants": "O50–Si71 formed"}, {"state": "saddle 2", "is": "a saddle", "energy_eV": -0.54, "lengths_Å": {"Si72–F96": 1.68, "F98–H97": 0.95, "O91–H99": 0.98, "F96–H97": 1.61, "F98–H99": 1.68, "Si72–O91": 1.91}, "angles_deg": {"H97–F96–Si72": 132, "O91–Si72–F96": 80, "F96–H97–F98": 148, "H99–F98–H97": 82, "F98–H99–O91": 159, "Si72–O91–H99": 118}, "stiff_vibrations_per_cm": [1675, 3354, 3390, 3553], "bonded_neighbours_Å": {"Si72": "O93 1.67, O70 1.68, O60 1.71, O91 1.91, F96 1.68", "O91": "H92 0.98, H99 0.98, Si72 1.91", "F96": "Si72 1.68", "H97": "F98 0.95", "F98": "H97 0.95", "H99": "O91 0.98"}, "bader_charges_e": {"Si72": 3.27, "O91": -1.41, "F96": -0.84, "H97": 0.81, "F98": -0.82, "H99": 0.71}, "gap_eV": {"r²SCAN+rVV10": 5.75, "HSE06-D3(BJ)": 6.88}, "dipole_e_Å": -0.53}, {"state": "the path's end", "is": "a minimum", "energy_eV": -1.29, "lengths_Å": {"Si72–F96": 1.6, "F98–H97": 0.94, "O91–H99": 0.97, "F96–H97": 1.72, "F98–H99": 2.06, "Si72–O91": 3.2}, "stiff_vibrations_per_cm": [1632, 3711, 3766, 3836], "bonded_neighbours_Å": {"Si72": "F96 1.60, O60 1.62, O70 1.63, O93 1.64", "O91": "H92 0.96, H99 0.97", "F96": "Si72 1.60", "H97": "F98 0.94", "F98": "H97 0.94", "H99": "O91 0.97"}, "bader_charges_e": {"Si72": 3.26, "O91": -1.28, "F96": -0.84, "H97": 0.8, "F98": -0.81, "H99": 0.64}, "gap_eV": {"r²SCAN+rVV10": 5.45, "HSE06-D3(BJ)": 6.65}, "dipole_e_Å": -0.49}, {"state": "the surface after the step", "is": "a minimum", "lengths_Å": {"Si72–F96": 1.58}, "bonded_neighbours_Å": {"Si72": "F96 1.58, O60 1.63, O70 1.63, O93 1.65", "F96": "Si72 1.58"}, "bader_charges_e": {"Si72": 3.26, "F96": -0.83}, "gap_eV": {"r²SCAN+rVV10": 5.83, "HSE06-D3(BJ)": 6.94}, "band_edges_from_the_vacuum_eV": {"r²SCAN+rVV10": {"highest_filled": -8.04, "lowest_empty": -2.21}, "HSE06-D3(BJ)": {"highest_filled": -8.97, "lowest_empty": -2.03}}, "dipole_e_Å": -0.43}, {"state": "the first leaving gas", "is": "a molecule of HF", "lengths_Å": {"F98–H97": 0.92}, "stiff_vibrations_per_cm": [4057], "bonded_neighbours_Å": {"H97": "F98 0.92", "F98": "H97 0.92"}, "bader_charges_e": {"H97": 0.76, "F98": -0.76}, "homo_lumo_gap_eV": {"r²SCAN+rVV10": 9.71, "HSE06-D3(BJ)": 10.73}}, {"state": "the second leaving gas", "is": "a molecule of H₂O", "lengths_Å": {"O91–H99": 0.96}, "stiff_vibrations_per_cm": [1636, 3781, 3884], "bonded_neighbours_Å": {"O91": "H92 0.96, H99 0.96", "H99": "O91 0.96"}, "bader_charges_e": {"O91": -1.24, "H99": 0.62}, "homo_lumo_gap_eV": {"r²SCAN+rVV10": 7.2, "HSE06-D3(BJ)": 7.95}}]}, "structures": {"about": "Positions in Å of the reacting groups and the atoms that hold them, with the vacuum along +z. The minima and saddles are r²SCAN+rVV10's. The slab is periodic in its plane, so two bonded atoms may be printed a cell apart.", "the path's start": "O60 8.03 5.90 13.14; O70 9.78 6.21 15.08; Si72 8.28 5.67 14.73; O91 7.25 6.60 15.63; H92 7.13 7.51 15.35; O93 7.87 4.17 15.28; F96 10.12 4.70 17.84; H97 9.37 5.27 17.92; F98 8.09 6.22 17.99; H99 7.69 6.43 17.14", "saddle 1": "O60 7.96 5.87 13.16; O70 9.68 6.26 14.94; Si72 8.11 5.76 14.85; O91 6.95 7.00 15.13; H92 6.60 7.45 14.34; O93 7.50 4.24 15.16; F96 8.21 5.83 16.80; H97 7.71 6.71 17.25; F98 7.04 7.69 17.32; H99 6.87 7.51 16.19", "saddle 2": "O60 8.03 5.94 13.22; O70 9.74 6.18 14.98; Si72 8.12 5.74 14.92; O91 6.34 6.43 14.83; H92 6.15 6.95 14.02; O93 7.73 4.16 15.30; F96 7.97 6.33 16.49; H97 6.83 7.24 17.19; F98 5.98 7.66 17.13; H99 5.99 6.90 15.62", "the path's end": "O60 8.08 5.90 13.13; O70 9.80 6.12 15.11; Si72 8.29 5.65 14.72; O91 5.21 5.06 14.08; H92 4.92 4.85 13.18; O93 7.86 4.17 15.28; F96 7.36 6.68 15.52; H97 5.79 7.36 15.36; F98 4.90 7.63 15.27; H99 4.64 5.80 14.34"}, "notes_on_the_results": {"doubts": ["By saddle 1, O50–Si71 formed too. The equation doesn't show that, and the energies include it."]}, "run_times": ["search for the step's paths with the learned potential PET-MAD and D3(BJ) (99 atoms): 4,057 s on 16 vCPUs (AMD EPYC).", "starts for a second search with the learned potential PET-MAD and D3(BJ) (99 atoms): 280 s on 8 vCPUs (Intel Xeon).", "searches for saddles and their ends with a learned potential, and not DFT (99 atoms): 100 s on one shared H100.", "single points on a second search's paths with the learned potential PET-MAD and D3(BJ) (99 atoms): 87 s on 4 vCPUs (Intel Xeon).", "search for the lowest product with the learned potential PET-MAD and D3(BJ), 2 runs (97 to 99 atoms): 148 to 231 s each on 16 vCPUs (AMD EPYC, Intel Xeon).", "first guesses at the step's saddles with the learned potential PET-MAD and D3(BJ) (97 atoms): 312 s on 16 vCPUs (Intel Xeon).", "relaxations with a learned potential, and not DFT (94 atoms): 20 s on one shared H100.", "checks of the proposed structures with the learned potential PET-MAD and D3(BJ) (97 atoms): 60 s on 8 vCPUs (AMD EPYC).", "search for adsorbed complexes with the learned potential PET-MAD and D3(BJ), 2 runs (99 atoms): 637 to 643 s each on 16 vCPUs (AMD EPYC, Intel Xeon).", "single points of a molecule or a capped cluster in HSE06-D3(BJ), ωB97M-V, r²SCAN+rVV10, in a triple-zeta basis, in PySCF, 6 runs (26 to 31 atoms): 294 to 934 s each on 16 vCPUs (AMD EPYC, Intel Xeon).", "single points of a molecule or a capped cluster in HSE06-D3(BJ), ωB97M-V, r²SCAN+rVV10, in a triple-zeta basis, in PySCF, 3 runs (2 to 3 atoms): 8 to 12 s each on 8 vCPUs (AMD EPYC)."]}